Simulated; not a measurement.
{"formula": "La4Ir2Ag", "space_group": "R-3m", "property": "one free layer's structure and bands, and the energy to peel it off the crystal", "method": {"name": "r²SCAN+rVV10", "program": "dft", "known_error": "In our tests its exfoliation energies lay within the wide scatter of measurements for three crystals and 35% under the one measurement for a fourth, and of gapless layers only graphene has been compared, whose work function it put 0.3 eV too low."}, "notes": ["The layer's values leave out spin–orbit coupling.", "The layer was relaxed with about 14 Å of vacuum between its images, keeping its symmetry, and wasn't tested for distortions or unstable vibrations. Its cell is converged to about 0.3% by its stress, with any steps made between relaxations in fixed cells.", "The space group and the ground state are the bulk crystal's, as are the sizes of the errors in the later notes, though their warnings about the method hold for the layer too."], "caution": "Some of these results are doubtful; see the notes after them.", "structure": {"free_layer": {"layer_group_in_its_standard_setting": "p-3m1", "cell": {"a": 4.239, "b": 4.239, "gamma": 120.0}, "columns": ["element", "x", "y", "height_Å"], "atoms": [["La", 0.0, 0.0, -5.128], ["La", 0.3333, 0.6667, -2.132], ["La", 0.6667, 0.3333, 2.132], ["La", 0.0, 0.0, 5.128], ["Ir", 0.6667, 0.3333, -3.706], ["Ir", 0.3333, 0.6667, 3.706], ["Ag", 0.0, 0.0, 0.0]], "relaxed_in": "r²SCAN+rVV10"}, "bulk_crystal": {"cell": {"a": 4.232, "c": 41.587}, "sites": [["La", "6c", 0, 0, 0.1236], ["La", "6c", 0, 0, 0.2825], ["Ir", "6c", 0, 0, 0.4217], ["Ag", "3a", 0, 0, 0]], "relaxed_in": "r²SCAN+rVV10", "starting_structure": "a calculated one from the Alexandria database"}}, "values": {"exfoliation_energy_meV_per_Å2": 49.3, "exfoliation_energy_meV_per_atom": 109, "exfoliation_energy_from_a_better_stacking_meV_per_Å2": 53.9, "layer_band_gap_eV": 0.0, "layer_states_at_fermi_level_per_eV_per_atom": 0.77, "layer_work_function_eV": 2.76, "layer_magnetic_order": "none", "layer_thickness_between_outermost_nuclei_Å": 10.26, "layer_strain_when_freed_percent": 0.2, "layer_spacing_in_the_crystal_Å": 13.86, "shortest_contact_between_layers_Å": 4.34}, "ground_state": {"method": "r²SCAN+rVV10", "program": "dft", "energy_above_hull_meV_per_atom": 67, "magnetic_order": "none"}, "notes_on_the_results": {"notes": ["Those differ slightly, which adds to the error of any difference between the runs, and can by itself fail a check.", "By an estimate from runs of rigid layers, the crystal would gain 4.6 meV/Å² by sliding its layers to another stacking.", "The shortest contact between the crystal's layers is La–La, which may be partly a chemical bond, unlike those in the van der Waals crystals of our tests.", "The remaining notes are on the crystal's structure and ground state.", "Another structure of this formula, one built by analogy with a form of La₄Ir₂Tl, in space group Pnma, lies 57 meV per atom below the crystal."]}, "run_times": {"this_property": ["r²SCAN+rVV10 single point, 5 runs (7 atoms, 845 k-points): 12 to 25 s each on 16 vCPUs, summing to 90 s.", "r²SCAN+rVV10 single point, 2 runs (7 atoms, 169 k-points, cell with vacuum): 28 to 30 s each on 4 vCPUs (Intel Xeon).", "r²SCAN+rVV10 single point, 2 runs (7 atoms, 169 k-points, spin-polarised, cell with vacuum): 17 to 23 s each on 16 vCPUs (AMD EPYC).", "r²SCAN+rVV10 relaxation in a fixed cell, 3 runs (7 atoms, 169 k-points, cell with vacuum): from 29 s (3 steps) to 46 s (5 steps) on 16 vCPUs, summing to 1.8 min.", "r²SCAN+rVV10 single point with band energies (7 atoms, 169 k-points, bands at 100 k-points, cell with vacuum): 12 s on 16 vCPUs (AMD EPYC).", "Together these used 70 vCPU-minutes."]}}